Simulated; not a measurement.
{"formula": "Gd5CoSb2", "space_group": "Pnma", "property": "relaxed structure and formation energy", "method": {"name": "r²SCAN+rVV10", "program": "dft", "known_error": "On compounds with a large volume per atom in our tests, it missed measured formation enthalpies by 0.06 eV per atom and volumes by 1.7% on average. Its competing phases and elements may have used any of our builds. Put on one zero, their energies agreed within 0.13 meV per atom in nine of ten, but about one magnetic run in fifty ended in another state."}, "notes": ["A learned potential took the relaxation's first steps, and DFT finished it. No distortion of lower symmetry was looked for, except any that an order of spins or orbitals brings, so the crystal may be unstable against one.", "The values with spin–orbit coupling rest on a further run, with no atom moved and the spins started along c. All the others leave it out.", "The hull is built from a list of measured and predicted phases of these elements, in the same method. Most of those were relaxed by a learned potential and then loosely by DFT, which in a few left the potential's cell as it was.", "In our tests the cohesive energies of 22 transition metals missed by 0.4 eV per atom on average, and a compound carries its elements' errors in proportion.", "The states at the Fermi level are averaged over about 0.1 eV.", "A label such as Gd1 counts that element's sites, in the structure's order.", "Our list of phases has no other structure of this formula, so none was compared.", "r²SCAN puts the magnetic metals Cr, Fe and Co too low in energy beside many of their compounds, so one that has been made can seem unstable, most of all where that element is among its competing phases. In our tests, the formation energies of CoSb, Co₂P, Zr₂Co, HfCo₂, FeGe, FeSi and Cr₃Si lay about 0.1 to 0.2 eV per atom above measured ones, but those of Pt's alloys with Cr or Fe (CrPt₃, FePt, FePt₃ and Fe₃Pt) lay about as far below.", "r²SCAN+rVV10 can give a metal moments that are too large, or that the real one lacks, and can choose the wrong order."], "values": {"formation_energy_eV_per_atom": -0.802, "energy_above_hull_meV_per_atom": 0, "cohesive_energy_eV_per_atom": 4.81, "band_gap_eV": 0.0, "states_at_fermi_level_per_eV_per_atom": 0.51, "unenhanced_sommerfeld_coefficient_mJ_per_K2_per_mol_of_atoms": 1.19, "density_g_per_cm3": 8.39, "volume_Å3_per_atom": 26.93, "magnetic_order": "ferrimagnetic", "kind_of_order_is_decided_in_this_method": true, "net_moment_μB_per_formula_unit": 38.77, "formation_energy_with_spin_orbit_eV_per_atom": -0.806, "band_gap_with_spin_orbit_eV": 0.0, "states_at_fermi_level_with_spin_orbit_per_eV_per_atom": 0.52, "dimensions_of_bonding": 3, "is_polar": false, "nearest_neighbours_Å": {"Gd–Co": 2.68, "Gd–Sb": 3.15}, "neighbours": {"Gd1": "1 Co at 2.90 Å, 4 Sb (2 at 3.15 and 2 at 3.17 Å) and 6 Gd at 3.43 to 3.62 Å", "Gd2": "1 Co at 2.68 Å, 4 Sb (2 at 3.22 and 2 at 3.26 Å) and 8 Gd at 3.70 to 3.98 Å", "Gd3": "1 Co at 2.72 Å, 4 Sb (2 at 3.18 and 2 at 3.20 Å) and 4 Gd (1 at 3.43, 1 at 3.62 and 2 at 3.67 Å)", "Gd4": "2 Co at 2.82 and 3.00 Å, 3 Sb (1 at 3.28, 1 at 3.37 and 1 at 3.48 Å) and 8 Gd at 3.44 to 3.88 Å", "Co": "7 Gd at 2.68 to 3.00 Å", "Sb": "9 Gd at 3.15 to 3.48 Å"}, "lowest_mixture_of_other_formulas": [{"formula": "Gd2Sb", "space_group": "I4/mmm", "share_of_atoms": 0.625, "formation_energy_eV_per_atom": -1.021, "structure_is_by_analogy": true}, {"formula": "Gd2Co3", "space_group": "Cmce", "share_of_atoms": 0.208, "formation_energy_eV_per_atom": -0.096, "structure_is_by_analogy": true}, {"formula": "Gd3Sb", "space_group": "P4_2/n", "share_of_atoms": 0.167, "formation_energy_eV_per_atom": -0.768, "structure_is_by_analogy": true}], "energy_above_that_mixture_meV_per_atom": -16}, "structure": {"cell": {"a": 12.084, "b": 9.003, "c": 7.922}, "sites": [["Gd", "4c", 0.0022, 0.25, 0.0529], ["Gd", "4c", 0.1933, 0.25, 0.6198], ["Gd", "4c", 0.2947, 0.25, 0.1524], ["Gd", "8d", 0.067, 0.5416, 0.3145], ["Co", "4c", 0.015, 0.25, 0.4183], ["Sb", "8d", 0.1731, 0.0083, 0.9253]], "relaxed_in": "r²SCAN+rVV10", "before_relaxation": {"source": "a calculated one from the Open Quantum Materials Database", "space_group": "Pnma", "cell": {"a": 12.277, "b": 8.837, "c": 7.956}, "sites": [["Gd", "4c", 0.0022, 0.25, 0.0442], ["Gd", "4c", 0.1945, 0.25, 0.6221], ["Gd", "4c", 0.2972, 0.25, 0.1531], ["Gd", "8d", 0.0646, 0.536, 0.3204], ["Co", "4c", 0.0106, 0.25, 0.4318], ["Sb", "8d", 0.1735, 0.0081, 0.9267]]}}, "notes_on_the_results": {"notes": ["The formation energy is relative to ferromagnetic hcp Gd, ferromagnetic fcc Co (lower in r²SCAN+rVV10 than its usual form) and rhombohedral Sb.", "The relaxed crystal is itself among the listed phases, one built by analogy with a form of Tb₅CoSb₂."]}, "run_times": {"relaxation_and_ground_state": ["The learned potential PET-OMat, first guess at the structure, which DFT may not use (32 atoms): 11 s on 4 vCPUs (AMD EPYC).", "r²SCAN+rVV10 single point (32 atoms, 18 k-points, spin-polarised): 82 s on 16 vCPUs (AMD EPYC).", "r²SCAN+rVV10 relaxation, 2 runs (32 atoms, 48 k-points, spin-polarised, 7 steps): 1.9 to 9.5 min each on 16 vCPUs.", "r²SCAN+rVV10 single point, 94 runs (spin-polarised): from 26 s to 16 min (both of those: 32 atoms, 54 k-points, light settings) on 16 vCPUs, summing to 5.4 h.", "r²SCAN+rVV10 single point with band energies (32 atoms, 96 k-points, bands at 72 k-points, spin-polarised): 3.8 min on 16 vCPUs (Intel Xeon).", "r²SCAN+rVV10 single point with density of states (32 atoms, 24 k-points, 192-point k-mesh for the density of states, spin-polarised): 2.0 min on 16 vCPUs (Intel Xeon).", "r²SCAN+rVV10+SOC single point with density of states (32 atoms, 24 k-points, 192-point k-mesh for the density of states): 17 min on 16 vCPUs (Intel Xeon).", "Together these used 96 vCPU-hours."]}}